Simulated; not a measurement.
{"formula": "Ba3Al(BO3)3", "space_group": "R-3", "property": "point defect", "of": {"defect": "B on Al's site", "site": ["Al", "3a", 0, 0, 0]}, "method": {"name": "r²SCAN supercell at one k-point, searched from several starting structures in PBEsol, corrected for its size, and set against HSE06's band edges", "program": "VASP 6.6.1, with our DFT code for the band edges and the permittivity, and pydefect 0.10.1 for the correction"}, "notes": ["Charges from +2 to −4 were calculated, in a supercell of 128 atoms whose images lie 12.6 Å apart. There, at one mean-value k-point, away from Γ, VASP relaxed 26 defect structures with PBEsol, and then, with r²SCAN, the best at each charge that the defect held. A relaxation stops, often at its first step in the second functional, once it is predicted to gain under 4 meV more in the first or 8 meV in the second, and that gain is counted. One that runs out of steps may have up to 50 meV left. The size correction (after Kumagai and Oba) uses a static permittivity of 10.1 to 10.5 by axis.", "O₂ is taken as no richer than at 1000 K and 1 bar, and all else is at 0 K.", "The remaining notes are on the crystal's structure and ground state.", "The gap in r²SCAN is typically 20 to 30% too narrow, by our tests."], "caution": "Some of these results are doubtful; see the notes after them.", "structure": {"cell": {"a": 12.593, "c": 9.005}, "sites": [["Ba", "18f", 0.0377, 0.4717, 0.3012], ["Al", "3a", 0, 0, 0], ["Al", "3b", 0, 0, 0.5], ["B", "18f", 0.051, 0.173, 0.2333], ["O", "18f", 0.0153, 0.2562, 0.1935], ["O", "18f", 0.0268, 0.8914, 0.1315], ["O", "18f", 0.044, 0.1422, 0.3821]], "relaxed_in": "r²SCAN", "starting_structure": "a guess, made by putting other elements into another crystal's structure, and relaxing or resizing it with learned potentials"}, "values": {"host_band_gap_eV": 6.34, "stable_charges": [0, -1, -2, -3], "further_charges_may_be_stable": true, "transition_levels": [{"charges": "0/-1", "above_valence_band_eV": 5.25, "below_conduction_band_eV": 1.09}, {"charges": "-1/-2", "above_valence_band_eV": 5.47, "below_conduction_band_eV": 0.87}, {"charges": "-2/-3", "above_valence_band_eV": 5.95, "below_conduction_band_eV": 0.4}], "formation_energy_with_fermi_level_at_valence_band_top_eV": {"0": 2.69, "-1": 7.94, "-2": 13.41, "-3": 19.36, "-4": 25.86}, "formation_energy_with_fermi_level_in_mid_gap_eV": 2.69, "growth_for_these_energies": {"favours_the_defect": "most", "chemical_potentials_from_elements_at_0_K_eV": {"B": -5.27, "Al": -6.75}, "in_equilibrium_with": ["solid BaAl₂O₄ from the Materials Project", "solid BaB₂O₄ from our own calculations"]}, "unpaired_electrons": {"0": 0, "-1": 1, "-2": 0, "-3": 1}, "capture_of_a_carrier": {"charge_before": -1, "captures": "hole", "zero_phonon_line_eV": 5.25, "relaxation_energy_eV": 1.77, "mean_phonon_energy_meV": 98, "huang_rhys_factor": 18.0, "classical_barrier_to_nonradiative_capture_eV": 1.72, "emission_peak_if_radiative_eV": 3.48, "emission_width_at_300_K_eV": 1.0}}, "ground_state": {"method": "r²SCAN", "program": "our DFT code", "energy_above_hull_meV_per_atom": 2, "magnetic_order": "none"}, "notes_on_the_results": {"notes": ["Aligned by the mean electrostatic potential, HSE06's valence-band top lies 0.86 eV below r²SCAN's, and its conduction-band bottom 0.23 eV above r²SCAN's, whose gap is 5.25 eV with the supercell's settings. Unless it is said below, a deep level stays put while those edges move, so its depth changes by that edge's shift.", "At a charge of 0, it has 3 O at 1.38 to 1.40 Å, where Al had 6 O at 1.96 Å (of which 3 O are now 2.96 to 3.21 Å away), and lies 0.9 Å off the site. At a charge of −1, with one unpaired electron and 57% of the atoms' spin on one B and one Ba, it has 3 O at 1.37 to 1.40 Å, where Al had 6 O at 1.96 Å (of which 3 O are now 3.01 to 3.27 Å away), and lies 1.0 Å off the site. At a charge of +1, with one unpaired electron and 81% of the atoms' spin on two O, it has 4 O at 1.45 to 1.54 Å, where Al had 6 O at 1.96 Å (of which 2 O are now 2.86 to 3.16 Å away), and lies 0.8 Å off the site, and one B atom has moved 1.0 Å towards the defect's site. At a charge of +2, it has 4 O at 1.46 to 1.51 Å, where Al had 6 O at 1.96 Å (of which 2 O are now 2.44 to 3.17 Å away), and lies 0.8 Å off the site, and one O atom has moved 1.3 Å towards the defect's site, and two O have formed a bond of 1.48 Å. At a charge of −2, it has 3 O at 1.31 to 1.48 Å, where Al had 6 O at 1.96 Å (of which 3 O are now 3.18 to 3.28 Å away), and lies 1.1 Å off the site, and one B atom has moved 1.0 Å away from the defect's site.", "At a charge of −4 it or the atoms near it can rearrange, but the best such structure that was found misses being stable by 0.16 eV where it comes nearest: it has 3 O at 1.33 to 1.48 Å, where Al had 6 O at 1.96 Å (of which 3 O are now 3.13 to 3.52 Å away), and lies 1.2 Å off the site, and 2 B atoms have moved 0.7 to 0.9 Å away from the defect's site.", "These energies put the crystal 2 meV per atom above its competing phases of other formulas, which is within the functional's error, so it is taken as level with them, which narrows the chemical potentials' range or fixes them.", "At a charge of −1 the defect can capture a hole from the valence-band top, which frees 5.25 eV. The atoms then move, by 2.7 amu^½ Å in mass-weighted distance, and give 1.77 eV to phonons, so the emission peaks at 3.48 eV. Of that relaxation, 0.32 eV is the correction for the cell's size, mostly for the ions' polarisation beyond it. The motion and its forces are only those within the cell. By the forces that set off that motion, the phonons' mean energy is 98 meV, and so the Huang–Rhys factor is 18. That makes the band 0.98 eV wide at half its height in the cold, and 1.00 eV at 300 K. The two states' parabolas cross 1.7 eV up, which is the classical barrier to capture without light. Any error in HSE06's gap passes into these energies. Stiff modes rule the phonons' mean energy, so the Huang–Rhys factor is a lower bound. The hole is taken from its band's edge, though by this method it first traps itself in this crystal, by 0.76 eV, which would lower the zero-phonon line by as much. In our tests in GaN, this method's emission peaks were 0.15 to 0.9 eV too low.", "It didn't settle on every site, so a lower one may have been missed.", "At a charge of +1, but for the move of the valence-band top to HSE06's, holes are bound hardly more deeply than in the perfect crystal, if at all, and may lie on the host. So that charge isn't counted. Whether a charge more positive than 0 is stable isn't known, since that turns on an energy that this method can't give.", "These numbers aren't settled, and are only for information. With the Fermi level at the valence-band top, the formation energy came out at 1.22 eV at a charge of +2 and 1.74 eV at +1. Counted from the valence-band top, the runs put the level (+2/+1) at 0.52 eV and the level (+1/0) at 0.96 eV.", "The size correction reaches 2.7 eV, so the energy at a charge of −3 and −4 is less sure. By this method, the last electron at a charge of −2 and −3 is bound hardly more deeply, if at all, than one that traps itself in the perfect crystal, which gains 0.78 eV with its self-interaction avoided. So it may belong or pass to the host, and those charges may not be stable. The charge −1 is stable by only 0.11 eV, which is within this method's error, so it may not be stable at all. Its structure at a charge of −3 isn't described here, and may differ by bonds that are broken or made. An electron that might trap itself beside it wasn't sought. This B has no valence electron left to give once the defect's charge is 0, so at +2 the further holes are on the host's atoms. Only the nearest neighbours are listed, so longer bonds may be left out. HSE06 often makes so wide a gap too narrow, by a few tenths of an eV or, in the widest, by over 2 eV, so levels may lie further from one edge or both than is given, and one just inside the true gap may be missed. The edges' error also passes into the formation energies of charged states, and of those with a shallow or localised carrier."], "on_the_method": {"known_error": "This sort of defect wasn't checked systematically, but donors' levels deeper than 0.1 eV were 0.4 eV from measured ones on average, and anion vacancies' 0.6 eV; formation energies were 0.5 eV off for Schottky and Frenkel pairs, nearly all in halides, and a like calculation of neutral oxygen vacancies was 0.8 eV off."}}, "run_times": {"this_property": ["Our DFT code, r²SCAN single point (32 atoms, 3×3×3 k-mesh): 16 s on 4 vCPUs (AMD EPYC).", "Our DFT code, HSE06 single point with band energies (32 atoms, 3×3×3 k-mesh, bands at 1 k-point): 84 s on 16 vCPUs (AMD EPYC).", "Our DFT code, r²SCAN single point with band energies (32 atoms, 54 k-points, bands at 4 k-points): 10 s on 16 vCPUs (AMD EPYC).", "Our DFT code, r²SCAN DFPT Γ-point phonons, permittivity and Born charges with their ground state (32 atoms, 3×3×3 k-mesh, further k-points of its own for the field's response): 43 s on 16 vCPUs (AMD EPYC).", "pydefect, finite-size charge corrections, 31 runs: 2 to 3 s each on 4 vCPUs, summing to 65 s.", "Its runs, timed or not, include those on the perfect crystal, and any on an element, but not those behind its hull of competing phases."]}}